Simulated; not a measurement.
{"formula": "RbCO2N4", "space_group": "C2/c", "property": "phonon spectrum", "method": {"name": "harmonic phonons by finite displacements in r²SCAN", "program": "The DFT code for the forces and phonopy 4.13 for the interpolation, with our own scripts for the force constants and sums", "known_error": "In our tests of r²SCAN on insulators without moments, the highest optical frequency at Γ, without any longitudinal shift, was typically 1.3% from the measured one (91 crystals) and the entropy at 298 K 1.2% (62), with nine in ten within about 6 and 4%, but one soft polar mode was 30% too low."}, "notes": ["The force constants are from frozen waves at 6 distinct wavevectors, on a superlattice that is at least 14 Å across.", "The LO–TO splitting is from Born charges and ε∞ found by perturbation theory with r²SCAN.", "The optical frequencies at Γ are without the shift of the longitudinal modes.", "The sums over the modes are given whether or not the crystal survives to each temperature, and leave out anharmonicity and thermal expansion.", "An instability between the calculated wavevectors could be missed, as could a weak one to a uniform strain.", "The Debye temperature is that of a Debye spectrum with the same mean frequency, and can lie far from the usual one, which rests on the sound waves.", "Wavevectors q are in the reciprocal axes of the conventional cell. After ≡ comes the shortest equivalent one.", "The remaining notes are on the crystal's structure and ground state.", "The gap in r²SCAN is typically 20 to 30% too narrow, by our tests."], "caution": "Some of these results are doubtful; see the notes after them.", "values": {"has_imaginary_modes": false, "highest_frequency_cm-1": 1477, "optical_frequencies_at_gamma_cm-1": [37, 41, 43, 50, 56, 57, 60, 60, 63, 77, 79, 88, 89, 89, 91, 92, 109, 115, 115, 121, 122, 132, 133, 134, 143, 149, 150, 158, 165, 167, 173, 208, 216, 219, 225, 364, 364, 369, 369, 378, 381, 418, 419, 474, 476, 529, 530, 557, 569, 667, 668, 741, 742, 758, 760, 770, 771, 773, 773, 796, 798, 833, 834, 890, 892, 905, 906, 1031, 1034, 1045, 1046, 1050, 1052, 1094, 1097, 1285, 1298, 1320, 1328, 1329, 1329, 1362, 1381, 1396, 1397, 1417, 1421, 1423, 1433, 1453, 1456, 1466, 1467], "highest_longitudinal_frequency_at_gamma_cm-1": 1470, "frequencies_at_zone_boundary_cm-1": {"q = (1/2, 1/2, 0)": [27, 27, 35, 39, 48, 48, 51, 52, 60, 62, 67, 67, 74, 82, 85, 85, 88, 96, 105, 106, 109, 111, 116, 121, 129, 130, 133, 136, 148, 150, 169, 172, 180, 180, 207, 207, 220, 222, 362, 362, 370, 370, 379, 379, 419, 419, 474, 475, 530, 531, 562, 563, 668, 668, 741, 741, 758, 759, 770, 770, 775, 775, 795, 795, 834, 834, 890, 890, 906, 906, 1033, 1034, 1047, 1048, 1052, 1052, 1100, 1101, 1301, 1313, 1325, 1326, 1327, 1337, 1373, 1375, 1411, 1413, 1414, 1418, 1429, 1432, 1455, 1466, 1469, 1473], "q = (1/2, 1/2, 1/2)": [27, 38, 38, 41, 42, 51, 53, 61, 61, 66, 66, 73, 73, 74, 78, 83, 87, 95, 98, 105, 107, 115, 118, 123, 131, 132, 134, 137, 146, 154, 168, 169, 175, 187, 207, 208, 217, 224, 362, 362, 370, 370, 378, 379, 419, 419, 474, 476, 530, 530, 557, 566, 667, 668, 741, 742, 758, 759, 770, 771, 773, 775, 794, 796, 834, 834, 889, 891, 905, 906, 1031, 1034, 1048, 1049, 1050, 1052, 1097, 1104, 1301, 1318, 1324, 1325, 1326, 1337, 1362, 1384, 1410, 1412, 1413, 1421, 1424, 1426, 1452, 1464, 1469, 1472], "q = (1, 0, 0) ≡ (0, 1, 0)": [28, 33, 34, 41, 45, 50, 52, 55, 58, 67, 71, 72, 78, 79, 81, 93, 93, 94, 104, 104, 107, 117, 117, 119, 131, 134, 135, 148, 149, 151, 156, 164, 165, 177, 208, 216, 221, 226, 364, 364, 369, 369, 378, 379, 418, 418, 474, 476, 529, 529, 557, 564, 667, 668, 741, 741, 759, 760, 770, 771, 773, 773, 796, 798, 833, 834, 890, 893, 905, 905, 1032, 1034, 1045, 1046, 1051, 1053, 1093, 1096, 1289, 1311, 1318, 1327, 1328, 1329, 1367, 1387, 1392, 1401, 1415, 1421, 1425, 1453, 1455, 1458, 1467, 1468], "q = (0, 0, 1/2)": [30, 30, 33, 33, 44, 44, 49, 49, 60, 60, 66, 66, 74, 74, 82, 82, 92, 92, 109, 109, 112, 112, 120, 120, 132, 132, 141, 141, 156, 156, 160, 160, 169, 169, 212, 212, 222, 222, 364, 364, 369, 369, 380, 380, 418, 418, 475, 475, 530, 530, 571, 571, 668, 668, 741, 741, 760, 760, 772, 772, 774, 774, 797, 797, 834, 834, 891, 891, 905, 905, 1034, 1034, 1046, 1046, 1052, 1052, 1097, 1097, 1299, 1299, 1324, 1324, 1330, 1330, 1372, 1372, 1396, 1396, 1421, 1421, 1433, 1433, 1454, 1454, 1467, 1467], "q = (1, 0, 1/2) ≡ (0, 1, 1/2)": [39, 39, 43, 43, 47, 47, 54, 54, 66, 66, 71, 71, 74, 74, 81, 81, 96, 96, 102, 102, 111, 111, 114, 114, 134, 134, 142, 142, 154, 154, 159, 159, 169, 169, 213, 213, 224, 224, 364, 364, 369, 369, 379, 379, 418, 418, 474, 474, 530, 530, 562, 562, 668, 668, 741, 741, 760, 760, 771, 771, 773, 773, 797, 797, 834, 834, 891, 891, 906, 906, 1034, 1034, 1045, 1045, 1052, 1052, 1095, 1095, 1301, 1301, 1323, 1323, 1328, 1328, 1377, 1377, 1394, 1394, 1420, 1420, 1442, 1442, 1455, 1455, 1468, 1468]}, "dispersion_cm-1": {"(ζ, 0, 0)": {"ζ = 0": [0, 0, 0, 37, 41, 43, 50, 56, 57, 60, 60, 64, 77, 86, 88, 89, 89, "…", 1453, 1456, 1466, 1467, 1470], "ζ = 1/2*": [18, 25, 37, 38, 44, 46, 52, 55, 59, 60, 67, 69, 73, 74, 83, "…", 1435, 1456, 1464, 1468, 1476], "ζ = 1": [27, 33, 34, 41, 45, 50, 52, 55, 58, 67, 71, 71, 78, 79, 81, "…", 1453, 1455, 1458, 1467, 1468]}, "(0, ζ, 0)": {"ζ = 0": [0, 0, 0, 37, 41, 43, 50, 56, 57, 60, 61, 63, 77, 79, 89, 89, 91, "…", 1452, 1453, 1456, 1466, 1467], "ζ = 1/2*": [16, 28, 34, 38, 47, 49, 51, 54, 61, 62, 66, 67, 73, 78, 82, "…", 1450, 1456, 1457, 1467, 1468], "ζ = 1": [27, 33, 34, 41, 45, 50, 52, 55, 58, 67, 71, 71, 78, 79, 81, "…", 1453, 1455, 1458, 1467, 1468]}, "(0, 0, ζ)": {"ζ = 0": [0, 0, 0, 41, 42, 43, 50, 56, 59, 60, 60, 68, 77, 81, 88, 89, 89, "…", 1435, 1453, 1456, 1466, 1467], "ζ = 1/4*": [14, 16, 28, 40, 42, 42, 51, 54, 55, 59, 66, 68, 75, 80, 85, "…", 1434, 1453, 1456, 1467, 1467], "ζ = 1/2": [30, 30, 33, 33, 44, 44, 49, 49, 60, 60, 66, 66, 74, 74, 82, 82, 92, 92, 109, 109, 112, 112, 120, 120, 132, 132, 141, 141, 156, 156, "…", 1396, 1396, 1421, 1421, 1433, 1433, 1454, 1454, 1467, 1467]}}, "density_of_states": {"bin_width_cm-1": 100, "percent_of_modes": [19, 16, 4, 6, 4, 4, 2, 10, 4, 2, 8, 1, 1, 9, 10]}, "mean_frequency_cm-1": 605, "mean_frequency_by_element_cm-1": {"Rb": 71, "C": 904, "O": 467, "N": 734}, "debye_temperature_of_the_mean_frequency_K": 1161, "widest_gap_cm-1": 175, "branch_groups": [{"branches": 34, "range_cm-1": [0, 187], "kinetic_energy_percent": {"Rb": 35, "O": 31, "N": 30}}, {"branches": 4, "range_cm-1": [205, 227], "kinetic_energy_percent": {"O": 51, "N": 45}}, {"branches": 4, "range_cm-1": [361, 370], "kinetic_energy_percent": {"N": 52, "O": 40}}, {"branches": 2, "range_cm-1": [378, 381], "kinetic_energy_percent": {"N": 89}}, {"branches": 2, "range_cm-1": [418, 419], "kinetic_energy_percent": {"N": 53, "O": 25, "C": 22}}, {"branches": 2, "range_cm-1": [474, 476], "kinetic_energy_percent": {"N": 68, "C": 17, "O": 15}}, {"branches": 2, "range_cm-1": [529, 531], "kinetic_energy_percent": {"O": 51, "N": 43}}, {"branches": 2, "range_cm-1": [557, 572], "kinetic_energy_percent": {"C": 74, "N": 24}}, {"branches": 2, "range_cm-1": [667, 668], "kinetic_energy_percent": {"N": 89}}, {"branches": 2, "range_cm-1": [740, 742], "kinetic_energy_percent": {"N": 49, "O": 39, "C": 12}}, {"branches": 2, "range_cm-1": [758, 761], "kinetic_energy_percent": {"O": 53, "N": 45}}, {"branches": 4, "range_cm-1": [770, 776], "kinetic_energy_percent": {"N": 78, "O": 22}}, {"branches": 2, "range_cm-1": [794, 798], "kinetic_energy_percent": {"N": 69, "O": 25}}, {"branches": 2, "range_cm-1": [833, 834], "kinetic_energy_percent": {"C": 50, "N": 46}}, {"branches": 2, "range_cm-1": [889, 893], "kinetic_energy_percent": {"N": 72, "O": 24}}, {"branches": 2, "range_cm-1": [905, 906], "kinetic_energy_percent": {"N": 82, "O": 11}}, {"branches": 2, "range_cm-1": [1031, 1035], "kinetic_energy_percent": {"N": 67, "C": 28}}, {"branches": 4, "range_cm-1": [1044, 1053], "kinetic_energy_percent": {"N": 68, "O": 25}}, {"branches": 2, "range_cm-1": [1093, 1110], "kinetic_energy_percent": {"N": 47, "O": 37, "C": 16}}, {"branches": 18, "range_cm-1": [1285, 1477], "kinetic_energy_percent": {"N": 63, "C": 26, "O": 11}}], "zero_point_energy_meV_per_atom": 112.6, "vibrational_free_energy_meV_per_atom": {"50 K": 112, "100 K": 109, "200 K": 97, "298 K": 79, "600 K": -4, "1000 K": -161}, "vibrational_entropy_J_per_K_mol_atoms": {"50 K": 3.5, "100 K": 8.1, "200 K": 14.9, "298 K": 20.1, "600 K": 32.0, "1000 K": 43.0}, "isochoric_heat_capacity_J_per_K_mol_atoms": {"50 K": 5.1, "100 K": 8.2, "200 K": 11.6, "298 K": 14.3, "600 K": 19.8, "1000 K": 22.7}, "isochoric_specific_heat_at_298_K_J_per_g_K": 0.616, "mean_on_site_force_constant_N_per_m": {"Rb": 31, "C": 740, "O": 368, "N": 630}, "rms_displacement_along_one_axis_at_298_K_Å": null, "rms_displacement_along_one_axis_at_0_K_Å": null, "rms_displacement_by_axis_at_298_K_Å": null}, "structure": {"cell": {"a": 9.128, "b": 11.574, "c": 9.222, "beta": 110.91}, "sites": [["Rb", "4e", 0, 0.043, 0.25], ["Rb", "4e", 0, 0.4545, 0.25], ["C", "8f", 0.0996, 0.233, 0.9559], ["O", "8f", 0.1415, 0.3823, 0.584], ["O", "8f", 0.1974, 0.2565, 0.3076], ["N", "8f", 0.0542, 0.1995, 0.5959], ["N", "8f", 0.1513, 0.3395, 0.9378], ["N", "8f", 0.1652, 0.2786, 0.624], ["N", "8f", 0.1976, 0.1437, 0.0178]], "relaxed_in": "r²SCAN", "starting_structure": "a measured one from the Crystallography Open Database"}, "ground_state": {"method": "r²SCAN", "program": "dft", "energy_above_hull_meV_per_atom": 682, "magnetic_order": "none"}, "notes_on_the_results": {"notes": ["No mode is imaginary at the wavevectors that were calculated. Between them the interpolation dips to 22i cm⁻¹ in a few modes, which is probably its own error. Calculated directly at q = (1/3, 0, −1/6), where it gave 22i, the lowest mode is 13 cm⁻¹.", "The zone's boundary is listed only where a wave doubles the cell. The softest mode there has 60% of its kinetic energy on Rb, 22% on N and 14% on O, and moves the atoms mostly along c.", "The displacements are unsettled and may be far off, and the sums at 50 to 200 K are less sure than the rest, since they rest on the longest waves, which the interpolation makes too soft.", "The dispersion's lines are in the reciprocal axes of the conventional cell, and run from Γ up to the wave that doubles the primitive cell. A point with * is interpolated, which is least sure for the lowest branches, and can make a real mode imaginary. At ζ = 0 the longitudinal modes have their shift for that direction. Here the interpolation may well make the lowest modes too soft. Only the lowest and the highest modes are listed, and … stands for the rest."]}, "run_times": {"this_property": ["r²SCAN single point, 246 runs: from 12 s (32 atoms, 54 k-points) to 1.7 min (192 atoms, 9 k-points) on 16 vCPUs, summing to 2.4 h.", "r²SCAN DFPT permittivity and Born charges with their ground state (32 atoms, 36 k-points, further k-points of its own for the field's response): 4 s on one H100 GPU.", "phonopy, phonon spectrum and thermal properties from given force constants (32 atoms): 27 s on 4 vCPUs (Intel Xeon).", "phonopy, phonon density of states from given force constants (32 atoms): 4 s on 4 vCPUs (AMD EPYC).", "phonopy, phonon dispersion from given force constants (32 atoms): 2 s on 4 vCPUs (AMD EPYC).", "Together these used 38 vCPU-hours and 4 s of an H100."]}}